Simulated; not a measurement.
{"formula": "SnO", "space_group": "Pmn2_1", "property": "lattice thermal conductivity", "of": {"temperature_K": 300}, "method": {"name": "the phonons' Boltzmann equation with three-phonon, four-phonon and isotope scattering, and wave-like tunnelling between branches, on forces from r²SCAN+rVV10", "program": "The DFT code, phono3py 4.13 and FourPhonon 1.3, with our own scripts for the force constants", "known_error": "In our test of r²SCAN+rVV10 near 300 K on 14 crystals of layers or chains, and none of molecules, it was typically a factor of 1.4 from the measured value, and mostly too high."}, "notes": ["The conductivity is a mean over directions, for the perfect lattice as it is at 0 K, whether or not that survives to this temperature.", "The force constants were fitted to the forces in 192 randomly displaced supercells, with Born charges found by perturbation theory with r²SCAN.", "Across weak bonds the value is the least sure: in three layered crystals, other random supercells moved it by 11 to 24%, and the ratio of the best direction to the worst by up to 37%.", "The strongest bonds set the cubic forces' share, which says little of a loosely held atom.", "The carriers' medians are weighted by the heat that each mode carries, and that of the free path needn't be the product of the other two. These medians follow whichever modes still carry the heat, so more scattering can raise them.", "The carriers' speed along a direction is only its part that way, and the figures that name no direction are of the mean.", "Branches are counted from the lowest at each wavevector.", "The phonons' mesh has 3,927 wavevectors, and a listed mode's share of the heat is that of all its equivalent wavevectors together. The modes nearest Γ also stand for the longer waves that the mesh misses, so their shares, and those of the lowest frequencies, depend on the mesh.", "The grains' walls are taken to scatter every phonon. The values by axis within one grain have the bulk crystal's tunnelling.", "Wavevectors q are in the reciprocal axes of the conventional cell.", "The values leave out spin–orbit coupling.", "The remaining notes are on the crystal's structure and ground state.", "A real form can lie above another if it is made at high pressure or temperature. DFT can also misrank two forms, as r²SCAN puts rutile above anatase, and hcp Co above bcc.", "The gap in r²SCAN+rVV10 is typically 20 to 30% too narrow, by our tests."], "caution": "The crystal's structure or ground state is in some doubt; see the notes after the results.", "values": {"conductivity_W_per_m_K": 13, "conductivity_by_axis_W_per_m_K": {"a": 29, "b": 3.7, "c": 7.4}, "isotopically_pure_conductivity_W_per_m_K": 14, "conductivity_in_100_nm_grains_W_per_m_K": 6.4, "conductivity_by_axis_within_one_100_nm_grain_W_per_m_K": {"a": 14, "b": 1.7, "c": 3.4}, "frequency_below_which_heat_is_carried_in_100_nm_grains_cm-1": {"50%": 53, "90%": 154}, "percent_of_heat_by_the_lowest_three_branches_in_100_nm_grains": 84, "lattice_thermal_diffusivity_mm2_per_s": 7.2, "isochoric_heat_capacity_MJ_per_m3_K": 1.86, "heat_carriers": {"median_free_path_nm": 120, "median_speed_km_per_s": 2.1, "median_lifetime_ps": 48, "percent_of_heat_capacity_that_carries_half_the_heat": 1.3}, "heat_carriers_along_the_best_direction": {"median_speed_km_per_s": 2.4, "median_lifetime_ps": 42, "percent_of_heat_capacity_that_carries_half_the_heat": 0.95}, "heat_carriers_along_the_worst_direction": {"median_speed_km_per_s": 1.1, "median_lifetime_ps": 81, "percent_of_heat_capacity_that_carries_half_the_heat": 0.39}, "frequency_below_which_heat_is_carried_cm-1": {"50%": 36, "90%": 91}, "percent_of_heat_by_frequency_cm-1": {"0 to 20": 14, "20 to 40": 40, "40 to 60": 23, "60 to 80": 10, "80 to 100": 5, "100 to 120": 3, "120 to 140": 0, "140 to 160": 1, "over 160": 5}, "percent_of_heat_by_branch": {"1": 24, "2": 24, "3": 43, "4": 3, "5": 1, "6": 1, "7 to 12": 3}, "modes_that_carry_the_most_heat": [{"branch": 3, "at": "q = (1/21, 1/11, 0)", "equivalent_wavevectors": 4, "frequency_cm-1": 22, "speed_km_per_s": 4.2, "lifetime_ps": 330, "percent_of_heat": 4.2}, {"branch": 3, "at": "q = (1/21, 1/11, 1/17)", "equivalent_wavevectors": 8, "frequency_cm-1": 27, "speed_km_per_s": 4.2, "lifetime_ps": 160, "percent_of_heat": 3.6}, {"branch": 3, "at": "q = (1/21, 0, 0)", "equivalent_wavevectors": 2, "frequency_cm-1": 21, "speed_km_per_s": 4.3, "lifetime_ps": 460, "percent_of_heat": 3.4}, {"branch": 3, "at": "q = (1/21, 0, 1/17)", "equivalent_wavevectors": 4, "frequency_cm-1": 28, "speed_km_per_s": 4.2, "lifetime_ps": 190, "percent_of_heat": 2.4}, {"branch": 2, "at": "q = (1/21, 0, 0)", "equivalent_wavevectors": 2, "frequency_cm-1": 13, "speed_km_per_s": 2.6, "lifetime_ps": 700, "percent_of_heat": 1.9}, {"branch": 3, "at": "q = (1/21, 1/11, 2/17)", "equivalent_wavevectors": 8, "frequency_cm-1": 36, "speed_km_per_s": 3.9, "lifetime_ps": 68, "percent_of_heat": 1.1}, {"branch": 2, "at": "q = (0, 1/11, 1/17)", "equivalent_wavevectors": 4, "frequency_cm-1": 12, "speed_km_per_s": 2.0, "lifetime_ps": 380, "percent_of_heat": 1.1}, {"branch": 3, "at": "q = (0, 0, 1/17)", "equivalent_wavevectors": 2, "frequency_cm-1": 11, "speed_km_per_s": 2.2, "lifetime_ps": 570, "percent_of_heat": 1.1}], "heat_capacity_weighted_anharmonic_linewidth_percent_of_frequency": 1.5, "cubic_forces_at_classical_thermal_displacements_percent_of_harmonic": 19, "four_phonon_percent_of_heat_carrying_phonons_scattering": 8, "tunnelling_percent_of_conductivity": 0}, "structure": {"cell": {"a": 3.303, "b": 5.757, "c": 4.001}, "sites": [["Sn", "2a", 0, 0.2295, 0], ["O", "2a", 0, 0.8936, 0.2156]], "relaxed_in": "r²SCAN+rVV10", "starting_structure": "a calculated one from the Materials Project"}, "ground_state": {"method": "r²SCAN+rVV10", "program": "dft", "energy_above_hull_meV_per_atom": 130, "magnetic_order": "none"}, "notes_on_the_results": {"notes": ["The conductivity would be 10% higher without four-phonon scattering, and 8% lower in the relaxation-time approximation.", "Our own correction for the longest sound waves, which phono3py's mesh samples poorly, gives 9% of the conductivity.", "By the fitted force constants, the lowest optical mode at Γ is 103 cm⁻¹, moving the atoms mostly along a, with 97% of its kinetic energy on Sn; and the lowest mode of the waves that double the cell, at q = (0, 1/2, 0), is 21 cm⁻¹, moving the atoms mostly along a, with 88% of its kinetic energy on Sn and 12% on O. Under 40 cm⁻¹ the fit can be off by tens of cm⁻¹, and can hide a weak instability.", "A separate calculation of its harmonic spectrum, by frozen waves, found no imaginary mode at its own wavevectors.", "The remaining notes are on the crystal's structure and ground state.", "Another structure of this formula, a measured one (COD 1100021) in space group P4/nmm, lies 91 meV per atom below the crystal."]}, "run_times": {"this_property": ["Drawing of randomly displaced supercells: 2 s on 4 vCPUs (AMD EPYC).", "r²SCAN+rVV10 single point, 80 runs: from 5 s (20 atoms, 3×3×3 k-mesh) to 20 s (24 atoms, 18 k-points) on 16 vCPUs, summing to 13 min.", "r²SCAN+rVV10 single point, 116 runs: from 5 s (16 atoms, 18 k-points) to 21 s (32 atoms, 2×2×2 k-mesh) on 4 vCPUs (AMD EPYC), summing to 24 min.", "r²SCAN DFPT permittivity and Born charges with their ground state (4 atoms, 180 k-points, further k-points of its own for the field's response): 14 s on 4 vCPUs (AMD EPYC).", "phono3py and FourPhonon, phonon Boltzmann transport with three-phonon scattering and randomly sampled four-phonon processes, after a fit of force constants to given forces (4 atoms, 3,927 three-phonon q-points): 5.7 min on 16 vCPUs (AMD EPYC).", "Together these used 6.6 vCPU-hours."]}}